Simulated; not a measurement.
{"formula": "RbNaAgP", "space_group": "P2_1/m", "property": "orbital make-up of the electronic states", "method": {"name": "r²SCAN+rVV10, with Löwdin's projections of the states", "program": "our DFT code", "known_error": "In our tests on 61 crystals, our DFT code and VASP agreed within 0.05 eV on a centre and 1 point on a share nine times in ten, but another choice of orbitals often changes a share by 10 to 60% of itself, and typically moves a centre by 0.1 eV, or by 0.3 for an early metal's d and 0.7 for a metal's p."}, "notes": ["Our DFT code projects the states on free atoms' orbitals, made orthogonal by Löwdin's method, and our own script averages over energy, so counts and shares are approximate.", "A shell's centre is the mean energy of the middle 80% of its filled states, over all its element's atoms, and its marks are the means around their 10% and 90% points. Its count includes its share of the bonds, so a formally empty shell has one too.", "Energies are from the valence-band top, and states are counted down to −12 eV, or −17 for Rb 4p and P 3p. A shell may have gaps between its marks, so its centre is a mean and needn't be a level. Weight in a distant band can pull a mark far out, and the centre too.", "The shares of the highest filled and the lowest empty state are means over any states that are degenerate with them. Those within 0.3 eV can differ, since a flatter band nearby can outweigh that state.", "These states are calculated without spin–orbit coupling, which would split Rb 4p.", "The remaining notes are on the crystal's structure and ground state.", "The gap in r²SCAN+rVV10 is typically 20 to 30% too narrow, by our tests."], "caution": "Some of these results are doubtful; see the notes after them.", "structure": {"cell": {"a": 6.208, "b": 5.575, "c": 6.392, "beta": 99.85}, "sites": [["Rb", "2e", 0.1986, 0.25, 0.5405], ["Na", "2e", 0.4673, 0.25, 0.1243], ["Ag", "2a", 0, 0, 0], ["P", "2e", 0.7213, 0.25, 0.7869]], "relaxed_in": "r²SCAN+rVV10", "starting_structure": "a calculated one from the Open Quantum Materials Database"}, "values": {"filled_shells": {"Rb 4p": {"electrons_per_atom": 6.0, "centre_eV": -11.86, "lower_mark_eV": -12.1, "upper_mark_eV": -11.6}, "Ag 4d": {"electrons_per_atom": 9.8, "centre_eV": -4.28, "lower_mark_eV": -5.1, "upper_mark_eV": -3.3}, "P 3p": {"electrons_per_atom": 4.5, "centre_eV": -1.29, "lower_mark_eV": -3.9, "upper_mark_eV": -0.3}}, "shares_within_0.3_eV_of_the_valence_band_top_percent": {"P 3p": 76, "Ag 4d": 12, "the rest": 11}, "shares_within_0.3_eV_of_the_conduction_band_bottom_percent": {"P 3p": 7, "Ag 4d": 1, "the rest": 92}, "shares_of_the_highest_filled_state_percent": {"P 3p": 59, "Ag 4d": 26, "the rest": 15}, "shares_of_the_lowest_empty_state_percent": {"P 3p": 2, "the rest": 98}}, "ground_state": {"method": "r²SCAN+rVV10", "program": "our DFT code", "energy_above_hull_meV_per_atom": 31, "magnetic_order": "none"}, "notes_on_the_results": {"notes": ["The highest energy at which Rb 4p holds most of the states is −11.59 eV, and the next band begins 1.60 eV above that.", "The rest of the states lies in shells that aren't named, such as most elements' outer s, or in no orbital, as between the atoms. At the conduction-band bottom it is so large that the named shells are a poor description. Most metals' empty p shells aren't projected on, so their neighbours' counts and shares take in part of that weight."]}, "run_times": {"this_property": ["Our DFT code, r²SCAN+rVV10 single point with density of states (8 atoms, 80 k-points, 810-point k-mesh for the density of states): 25 s on 16 vCPUs (Intel Xeon)."]}}